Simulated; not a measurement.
{"formula": "FeCo4Ni4", "space_group": "I4/mmm", "property": "magnetic moments under pressure", "method": {"name": "r²SCAN, from cells of slightly less and more volume with the shape and atoms relaxed, at 0 K", "program": "dft", "known_error": "In our tests of r²SCAN on three strongly magnetic metals, the net moment's fall with pressure was within 12% of the measured one in two of them, but three times too small in YFe₂, and in 29 crystals whose d ln m/d ln V was 1 or more, another meta-GGA found no magnetic order in half, and typically differed by a factor of two in the rest."}, "notes": ["The remaining notes are on the crystal's structure and ground state.", "r²SCAN puts the magnetic metals Cr, Fe and Co too low in energy beside many of their compounds, so one that has been made can seem unstable, most of all where that element is among its competing phases.", "r²SCAN can give a metal moments that are too large, or that the real one lacks, and can choose the wrong order."], "structure": {"cell": {"a": 7.382, "c": 3.543}, "sites": [["Fe", "2a", 0, 0, 0], ["Co", "8h", 0.3311, 0.3311, 0], ["Ni", "8i", 0.3342, 0, 0]], "relaxed_in": "r²SCAN", "starting_structure": "a calculated one from the Alexandria database"}, "values": {"log_moment_slope_with_log_volume": 0.42, "hydrostatic_bulk_modulus_GPa": 218}, "ground_state": {"method": "r²SCAN", "program": "dft", "energy_above_hull_meV_per_atom": 51, "magnetic_order": "ferromagnetic"}, "notes_on_the_results": {"notes": ["With 2% less and more volume (steps of 0.02 in ln V), and the shape and atoms relaxed, in the same magnetic order, the pressure changes by +4.59 and −4.12 GPa, which is a bulk modulus of 218 GPa. Each 1% of volume changes a by 0.30% and c by 0.41%.", "The integral of the spin density's size, which is 1.65 μB per atom, changes by −0.79% when squeezed and by +0.89% when stretched, so d ln m/d ln V is 0.42. The net moment changes by −0.068 and +0.085 μB per formula unit."]}, "run_times": {"this_property": ["r²SCAN relaxation in a fixed cell, 7 runs (9 atoms, 1,029 k-points, spin-polarised): from 15 s (1 step) to 24 s (3 steps) on 16 vCPUs (AMD EPYC), summing to 2.2 min."]}}